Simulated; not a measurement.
{"formula": "AgFe(SeO3)2", "space_group": "Pna2_1", "property": "piezoelectric response", "method": {"name": "r²SCAN+U (U = 2.5 eV on Fe), from the Berry phases and stresses of strained cells, the Born charges and the vibrations at Γ, at 0 K, with those charges from Berry phases, and with the electronic permittivity in HSE06, in its magnetic order", "program": "dft", "known_error": "In our tests of r²SCAN on three crystals like wurtzite, d₃₃ was 2 to 20% from the measured one, and a soft crystal's coefficients, or those whose electrons' and atoms' parts largely cancel, can be much further off; none of those tests was on a magnet."}, "notes": ["Perturbation theory here doesn't take r²SCAN with spin, so the electronic permittivity, on which k² and g rest in part, is HSE06's. In our tests HSE06's electronic permittivity was 5% below the measured one in MnO, and 7 to 25% below PBEsol+U's in four oxides.", "The coefficients are the independent ones of one domain, in Voigt's notation, with x along a and y in the plane of a and b. e is for a held strain, and d for a free crystal. Both change sign in the inverted crystal.", "The remaining notes are on the crystal's structure and ground state.", "In our tests on oxides, the gap in r²SCAN with a U missed measured ones by 0.5 eV on average, and was about as often too wide as too narrow.", "r²SCAN+U can choose the wrong magnetic order, or give one to a crystal that really has none."], "caution": "Some of these results are doubtful; see the notes after them.", "structure": {"cell": {"a": 13.939, "b": 5.279, "c": 7.684}, "sites": [["Ag", "4a", 0.1202, 0.1247, 0], ["Fe", "4a", 0.1263, 0.7949, 0.4857], ["Se", "4a", 0.0276, 0.3071, 0.6689], ["Se", "4a", 0.2218, 0.2763, 0.3058], ["O", "4a", 0.0109, 0.5821, 0.5554], ["O", "4a", 0.037, 0.0953, 0.5004], ["O", "4a", 0.0869, 0.7585, 0.2314], ["O", "4a", 0.164, 0.8396, 0.7403], ["O", "4a", 0.2145, 0.4895, 0.4752], ["O", "4a", 0.2396, 1.0012, 0.4145]], "relaxed_in": "r²SCAN+U (U = 2.5 eV on Fe)", "starting_structure": "a measured one from the Crystallography Open Database"}, "values": {"largest_longitudinal_e_C_per_m2": 0.09, "largest_longitudinal_d_pC_per_N": 2.0, "largest_shear_d_pC_per_N": 5.0, "size_of_hydrostatic_d_pC_per_N": 0.6, "largest_longitudinal_g_mV_m_per_N": 19.2, "largest_thickness_coupling_k2_percent": 0.1, "largest_shear_thickness_coupling_k2_percent": 0.6, "largest_clamped_film_e31f_C_per_m2": 0.14, "largest_harvesting_figure_GPa": 0.19, "e_C_per_m2": {"e15": -0.04, "e24": -0.13, "e31": 0.06, "e32": 0.01, "e33": 0.03}, "d_pC_per_N": {"d15": -0.9, "d24": -5.0, "d31": 1.0, "d32": -0.2, "d33": -0.1}, "elastic_constants_GPa": {"C11": 80.2, "C12": 44.7, "C13": 45.7, "C22": 129, "C23": 31.4, "C33": 63.3, "C44": 26.6, "C55": 38.9, "C66": 16.3}}, "ground_state": {"method": "r²SCAN+U", "program": "dft", "energy_above_hull_meV_per_atom": 0, "magnetic_order": "antiferromagnetic"}, "notes_on_the_results": {"notes": ["The longitudinal e is largest in size along (x, y, z) = (0.00, 0.84, 0.55), at −0.09 C/m². Of that, +0.01 comes from the electrons with the atoms held, and −0.10 from the atoms' shifts, to which the vibration at 658 cm⁻¹ (83% O and 17% Se, by kinetic energy) gives −0.17.", "A plate's most nearly longitudinal thickness vibration has a coupling k² of up to 0.1%, with the plate's normal along (x, y, z) = (0.00, 0.75, 0.66). Along it, the static permittivity with the cell held is 11.7, and the stiffness against stretching is 94 GPa. A shear thickness vibration's k² is up to 0.6%, with the normal along b. Its motion is along (x, y, z) = (0.00, 0.00, 1.00), with an e of 0.13 C/m² in size and a stiffness at zero field of 26.6 GPa. The static permittivity along that normal is 12.9.", "In a film that its substrate holds in the plane, the transverse coefficient e₃₁,f, which is the charge on its faces for a stretch in the plane, is up to 0.14 C/m² in size, with the film's normal along (x, y, z) = (0.00, 0.75, 0.66). With that normal, e₃₁,f is +0.14 C/m² for a stretch along (x, y, z) = (0.00, −0.66, 0.75), against +0.09 for one across that. Of the +0.14, −0.01 comes from the electrons with the atoms held, and +0.15 from the atoms' shifts, to which the vibration at 658 cm⁻¹ (83% O and 17% Se, by kinetic energy) gives +0.21. The harvesting figure e₃₁,f²/ε is up to 0.19 GPa, with the normal along (x, y, z) = (0.00, 0.74, 0.67), where the film's relative permittivity is 11.7.", "In size, the largest longitudinal d is 2.0 pC/N, along (x, y, z) = (0.00, 0.81, 0.58). The largest voltage coefficient g of a plate with electrodes on its faces, which is d over the free crystal's permittivity, both along its normal, is 19.2 mV m/N, along (x, y, z) = (0.00, 0.79, 0.62). The largest shear coefficient of any cut is 5.0 pC/N in size, with the field along b, and the shear in a plane that contains the field. The hydrostatic coefficient, which is the polarisation that an equal pressure on all sides gives, is 0.6 pC/N in size. For a field along the polar axis, in whichever sense gives the larger result, the least of the three principal strain coefficients is −0.2 pC/N. That is no further from zero than its error of 0.8 pC/N, so its sign isn't settled.", "For comparison, the crystal was relaxed again and calculated wholly in PBEsol, with a U of 3.5 eV on Fe. Its volume there is 1.3% smaller. Its gap on the k-mesh is then 1.62 eV. That gives a largest longitudinal e of 0.07 C/m² and d of 1.7 pC/N. That relaxation, and any run in PBEsol with phonons or Berry phases, count in this record's times, but not in its values."]}, "run_times": {"this_property": ["r²SCAN+U finite-difference Γ-point phonons with their ground state (40 atoms, 30 k-points, spin-polarised): 85 min on 16 vCPUs (Intel Xeon).", "r²SCAN+U single point with Berry-phase polarisation, 68 runs (40 atoms, spin-polarised): from 26 s (40 k-points) to 3.5 min (72 k-points) on 16 vCPUs, summing to 2.4 h.", "HSE06 single point (40 atoms, 8 k-points, spin-polarised): 2.7 min on 16 vCPUs (Intel Xeon).", "HSE06 DFPT permittivity and Born charges with their ground state (40 atoms, 8 k-points, further k-points of its own for the field's response, spin-polarised): 27 min on 32 vCPUs (Intel Xeon).", "PBEsol+U single point, 2 runs (40 atoms, spin-polarised): 36 s (24 k-points) and 2.1 min (105 k-points) on 16 vCPUs (Intel Xeon).", "PBEsol+U relaxation (40 atoms, 24 k-points, spin-polarised, 7 steps): 1.9 min on 16 vCPUs (Intel Xeon).", "PBEsol+U single point with band energies, 3 runs (40 atoms, 105 k-points, spin-polarised): from 99 s (bands at 6 k-points) to 3.5 min (bands at 11 k-points) on 16 vCPUs (Intel Xeon), summing to 7.9 min.", "PBEsol+U DFPT Γ-point phonons, permittivity and Born charges with their ground state (40 atoms, 30 k-points, further k-points of its own for the field's response, spin-polarised): 38 min on 16 vCPUs (Intel Xeon).", "PBEsol+U single point with Berry-phase polarisation, 7 runs (40 atoms, 105 k-points, spin-polarised): 66 s to 2.5 min each on 16 vCPUs, summing to 12 min.", "Together these used 92 vCPU-hours."]}}